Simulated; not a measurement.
{"material": "amorphous Hf₉₀Y₁₀ oxide", "nominal_atomic_percent": {"Hf": 30.51, "O": 66.1, "Y": 3.39}, "how_its_cells_were_made": "The learned potential PET-MAD-S 1.6 cooled 6 melts of about 100 atoms (starting temperature 4300 to 4500 K) at 95 to 280 K/ps, with its pressure corrected to DFT's, to 45% of their starting temperature, and then to 300 K in a few ps. VASP, in r²SCAN+rVV10 without spin, then relaxed each glass's atoms and volume at 0 K. Springs kept the hot anions from pairing. So fast a quench leaves more disorder than a real glass has, and the composition may really crystallise or unmix.", "cells": 6, "density": {"method": "The volume that VASP's r²SCAN+rVV10 gave after the learned potential's quench.", "known_error": "It was 4% from the measured density (root mean square) in 45 oxide glasses and dense films.", "g_per_cm3": 9.25}, "thermal_conductivity": {"method": "Calculated by the harmonic theory of Allen and Feldman, in r²SCAN+rVV10 without spin, by our plane-wave PAW DFT code. That relaxed each cell's atoms again at its volume, to 0.003 eV/Å, and found its force constants by perturbation theory, at 500 eV and Γ. They were interpolated to 4×4×4 wavevectors, with the long-ranged forces of the Born charges. A mode's diffusivity sums its couplings to the others by the heat flux, and we gave that sum's delta function a Gaussian's standard deviation of 1.1 to 1.2 meV, which is four spacings of the lower half of the modes. The modes have Bose–Einstein statistics, and the structure is frozen at every temperature. Anharmonicity, the long free paths of sound waves, any electrons' heat and a film's interfaces are left out.", "known_error": "It usually reads low, and it failed its check on films. For about 55 bulk oxide glasses at room temperature, it gave a median 0.8 of the measured value, and 0.65 to 1.1 for eight in ten. About a quarter of those were measured as diffusivities, which we multiplied by our own heat capacities. For 19 oxide and nitride films the median was 0.8 too, but that range was 0.5 to 1.6, and it predicted the changes between one laboratory's films no better than assuming none. In–Zn and In–Ga–Zn oxides read 0.45 to 0.75, and no oxide of Hf or Zr could be checked. Other temperatures are nearly unchecked, and the cold values can be much lower still, as Si₃N₄'s was at 100 K.", "numerical_tests": "In tests on three to fourteen oxide cells each, other k-points, a higher cutoff or HSE06 moved the value at 300 K by under 2%. Twice the atoms moved Al₂O₃'s by 2%, and SiO₂'s by −1 ± 8%. VASP's force constants, with our own sum, agreed within 3% in two cells.", "at_300_k_w_per_m_k": 0.883, "its_standard_error_over_the_cells": 0.02, "by_cell_at_300_k_w_per_m_k": {"1": 0.835, "2": 0.938, "3": 0.91, "4": 0.814, "5": 0.887, "6": 0.914}, "thermal_diffusivity_at_300_k_mm2_per_s": 0.342, "by_temperature_w_per_m_k": {"100 K": 0.43, "150 K": 0.597, "200 K": 0.725, "250 K": 0.817, "300 K": 0.883, "400 K": 0.965, "500 K": 1.01, "600 K": 1.04}}, "minimum_thermal_conductivity": {"method": "Cahill and Pohl's formula, for comparison, with the speeds of sound from Voigt's averages of VASP's r²SCAN+rVV10 elastic constants. For those a learned potential proposed how the ions follow a strain.", "known_error": "For about 75 oxides and nitrides, the value at 300 K was a median 1.0 times the measured one, and 0.7 to 1.6 for eight in ten. Such cells' Young's moduli average about a fifth under the measured ones, so the speeds are probably a tenth low.", "longitudinal_and_transverse_speeds_km_per_s": [4.84, 2.55], "at_300_k_w_per_m_k": 0.94, "at_high_temperature_w_per_m_k": 1.0}, "thermodynamics": {"method": "Our harmonic sums over the same r²SCAN+rVV10 modes of our DFT code, at constant volume.", "known_error": "They weren't checked against measurements. They leave out anharmonicity, expansion, the glass transition and the configurational entropy.", "heat_capacity_j_per_g_k": {"100 K": 0.118, "150 K": 0.176, "200 K": 0.221, "250 K": 0.255, "300 K": 0.279, "400 K": 0.311, "500 K": 0.328, "600 K": 0.339}, "vibrational_entropy_at_300_k_j_per_k_and_mole_of_atoms": 20.4, "zero_point_energy_mev_per_atom": 66.7}, "vibrations": {"method": "Our sums over the same harmonic r²SCAN+rVV10 modes and Allen–Feldman diffusivities of our DFT code, with the cells pooled. A participation ratio is 1 where all atoms share a mode's energy equally.", "known_error": "They weren't checked against measurements. In four cells of various glasses, VASP's wavenumbers agreed within about 5 cm⁻¹ (root mean square). So small a cell describes the lowest band poorly, and overstates a localised mode's participation ratio.", "columns": ["per cent of the modes", "their mean diffusivity in mm²/s", "per cent of the conductivity at 300 K", "their mean participation ratio at Γ", "per cent of the infrared intensity at Γ, by the Born charges of every cell"], "by_wavenumber_per_cm": {"0 to 50": [1.8, 0.78, 5.3, 0.18, 0.1], "50 to 100": [8.3, 0.463, 14.6, 0.24, 0.8], "100 to 150": [10.6, 0.395, 15.6, 0.26, 1.7], "150 to 200": [9.1, 0.35, 11.5, 0.31, 3.6], "200 to 250": [8.3, 0.259, 7.5, 0.35, 7.8], "250 to 300": [6.8, 0.278, 6.3, 0.36, 13.6], "300 to 350": [6.4, 0.315, 6.4, 0.34, 15.6], "350 to 400": [6.8, 0.333, 6.7, 0.34, 15.0], "400 to 450": [7.0, 0.324, 6.3, 0.33, 12.6], "450 to 500": [7.2, 0.311, 5.7, 0.34, 9.2], "500 to 550": [6.8, 0.292, 4.6, 0.32, 6.9], "550 to 600": [5.8, 0.287, 3.5, 0.3, 4.5], "600 to 650": [4.2, 0.287, 2.3, 0.28, 3.1], "650 to 700": [3.4, 0.287, 1.7, 0.28, 1.8], "700 to 750": [3.5, 0.246, 1.3, 0.24, 1.6], "750 to 800": [2.5, 0.165, 0.6, 0.14, 1.3], "800 to 850": [1.3, 0.065, 0.1, 0.07, 0.8], "850 to 900": [0.1, 0.005, 0.0, 0.04, 0.0]}}, "dielectric_response": {"method": "Perturbation theory in r²SCAN+rVV10 by our DFT code, on a shifted 2×2×2 mesh, with the ions' part from the harmonic modes at Γ. One soft mode can dominate that part in a cell, so these are medians over every cell.", "known_error": "These weren't themselves checked against measurements. In 356 oxide cells both constants were a median 2% above those of a method in VASP, whose static constant erred by about 25% against measured oxides. That one was 1.6 to 1.8 times too high for five of nine films with much La or Zr, and only 0.4 to 0.6 of the four highest measured constants, those of Nb₂O₅, SrTa₂O₆, LaLuO₃ and a bismuth borate.", "electronic_dielectric_constant": 4.47, "static_dielectric_constant": 21.0, "mean_born_charges_e": {"Hf": 5.03, "O": -2.52, "Y": 3.99}}, "notes_on_the_results": {"remarks": ["1 of the 6 melts showed Bragg peaks at first, and ended amorphous only when cooled again, faster."]}, "run_times": ["r²SCAN+rVV10 relaxation, perturbation theory with a field and Allen–Feldman sums in our DFT code, 6 runs (98 to 103 atoms): 756 to 1,032 s each on 16 vCPUs (AMD EPYC)."]}